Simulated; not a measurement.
{"formula": "RuSbTe", "space_group": "P2_1", "property": "refractive index and optical absorption", "method": {"name": "r²SCAN by independent particles, moved to HSE06's gap, without excitons, local fields, phonons or spin–orbit coupling", "program": "dft", "known_error": "In our tests on 54 crystals with direct gaps over 1.2 eV, it missed the refractive index measured below the gap by 3% on average, while Abbe numbers were about a quarter too high, and absorption near the edge was often only half the measured."}, "notes": ["If p, d or f levels of Sb and Te form a band edge, spin–orbit coupling mixes them, which can brighten a weak or forbidden transition, though not one that parity forbids.", "The onsets share the error of HSE06's gap. In our tests on 13 compounds of Ru, Rh or Os without moments, to which it gave under 2.3 eV, HSE06's gap was always wider than the measured one, by 0.35 eV on average.", "Coordinates of k are in the reciprocal axes of the conventional cell."], "caution": "The crystal's structure or ground state is in some doubt; see the notes after the results.", "structure": {"cell": {"a": 6.656, "b": 6.569, "c": 6.74, "beta": 114.35}, "sites": [["Ru", "2a", 0.223, 0, 0.4596], ["Ru", "2a", 0.2279, 0.5, 0.9573], ["Sb", "2a", 0.1496, 0.8532, 0.0784], ["Sb", "2a", 0.3554, 0.3592, 0.3706], ["Te", "2a", 0.1552, 0.6339, 0.5729], ["Te", "2a", 0.352, 0.1285, 0.8739]], "relaxed_in": "r²SCAN", "starting_structure": "a calculated one from the Alexandria database"}, "values": {"refractive_index_at_long_wavelengths": 4.13, "electronic_permittivity": 17.1, "refractive_index_at_589_nm": 5.13, "refractive_index_at_589_nm_by_polarisation": {"along b": 5.04, "perpendicular to the bc plane": 5.0, "along c": 5.36}, "birefringence_at_long_wavelengths": 0.256, "birefringence_at_589_nm": 0.354, "abbe_number": null, "onset_of_direct_absorption_at_1_per_μm_eV": 1.61, "onset_above_band_gap_eV": 0.19, "onset_of_direct_absorption_at_10_per_μm_eV": 1.69, "direct_absorption_at_589_nm_per_μm": 24, "efficiency_of_an_ideal_solar_cell_0.5_μm_thick_by_direct_absorption_percent": 27.1}, "ground_state": {"method": "r²SCAN", "program": "dft", "energy_above_hull_meV_per_atom": 11, "magnetic_order": "none"}, "notes_on_the_results": {"notes": ["Every transition is moved up by 0.45 eV, which makes the least direct gap 1.46 eV, as in HSE06. The band gap in HSE06 is 1.42 eV, and without phonons nothing is absorbed between the two.", "The transition across r²SCAN's least direct gap, at the zone-boundary point k = (0.5, 0, 0), is forbidden or nearly so: its Kane energy 2|p|²/m is under 0.01 eV. The first transition at that point whose mean Kane energy is 1 eV or more lies 1.95 eV higher.", "The polarisations' onsets lie close together: their spread, from where one reaches 1 per μm to where all do, is 0.06 eV.", "Up to 8 eV, the mean ε₂, smoothed by 0.1 eV, has a peak of 28 at 3.7 eV.", "Light of 589 nm lies above the direct gap, so the index there is the real part of a complex one, which we haven't tested and which can change fast with the wavelength. The mean index doesn't rise from 656 nm to 486, where it is 4.96 and 4.81, so it has no Abbe number.", "Sunlight (AM1.5G) offers 31.9 mA/cm² above the band gap of 1.42 eV, of which a film 500 nm thick on a mirror, with no reflection at its front, absorbs 26.2. With only the radiative loss of a perfect absorber with that gap, a film's efficiency would be 27.1%.", "Spin–orbit coupling, which is left out, narrows the band gap by 0.06 eV, but hardly changes the least direct one.", "The remaining notes are on the crystal's structure and ground state.", "The crystal lies 11 meV per atom above another structure of this formula, one from our own calculations in space group P2_1/c.", "Without spin–orbit coupling, a narrow gap in r²SCAN of a compound of Sb, Te, Hg or Tl can be too wide as well as too narrow."]}, "run_times": {"this_property": ["HSE06 single point with band energies (12 atoms, 56 k-points, bands at 11 k-points): 48 s on 16 vCPUs (AMD EPYC).", "HSE06 single point (12 atoms, 56 k-points): 33 s on 16 vCPUs (AMD EPYC).", "r²SCAN single point with independent-particle optics (12 atoms, 128 k-points, 64-point k-mesh for the optics, 165 bands, k·p interpolation between the k-points): 1.7 min on 4 vCPUs (AMD EPYC).", "r²SCAN single point with independent-particle optics (12 atoms, 128 k-points, 1 k-point for the optics, 38 empty bands): 64 s on 4 vCPUs (AMD EPYC).", "Together these used 33 vCPU-minutes."]}}